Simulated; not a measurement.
{"formula": "LiPrO2", "space_group": "P2_1/c", "property": "point defect", "of": {"defect": "Zr on Pr's site"}, "method": {"name": "HSE06 supercell at one k-point, with the atoms held where r²SCAN left them after a search in PBEsol, and corrected for its size", "program": "VASP 6.6.1, with our DFT code for the band gap and the permittivities, and pydefect 0.10.1 for the correction"}, "notes": ["Charges from +1 to −1 were calculated, in a supercell of 64 atoms whose images lie 9.5 Å apart. There, at one mean-value k-point, away from Γ, VASP relaxed eleven defect structures with PBEsol, and then, with r²SCAN, the best at each charge that the defect held. A relaxation stops, often at its first step in the second functional, once it is predicted to gain under 4 meV more in the first or 8 meV in the second, and that gain is counted. One that runs out of steps may have up to 50 meV left. The size correction (after Kumagai and Oba) uses a static permittivity of 15.1 to 19.5 by axis.", "VASP then ran HSE06 on four of the defect's structures and on the perfect cell, with the atoms held. Those are the states that were stable in r²SCAN or might become so, with any other spin that lay lowest in PBEsol but that neither of the two could hold, and the hybrid hasn't tested any other charge. The valence-band top is the perfect cell's highest level, moved by r²SCAN's step from its k-point to the true top, and the gap of 5.0 eV is HSE06's by our DFT code. The 4f electrons of Pr are held in the core, so any band edge, level or trapping that they would bring is left out.", "Where Zr has a partly filled d or f shell, its levels are less sure, since its structures and spins come from semilocal functionals, and a hybrid too can misplace such a shell.", "Each charge's spin was chosen at a k-point that splits degenerate levels, and in PBEsol unless another came close there, so a higher one may be the true one. Only the nearest neighbours are listed, so longer bonds may be left out.", "The remaining notes are on the crystal's structure and ground state.", "Pr is calculated as trivalent, with its 4f electrons held in the core, so their moment and levels are left out. Its PAW file is pslibrary's, regenerated with an added f projector that was set by agreement with VASP.", "Pr's filled 4f level can really lie above the anions' bands, and narrow the gap greatly.", "The gap in r²SCAN is usually too narrow, unless a real 4f level lies inside it."], "caution": "Some of these results are doubtful; see the notes after them.", "structure": {"cell": {"a": 5.813, "b": 6.146, "c": 5.827, "beta": 102.26}, "sites": [["Li", "4e", 0.1638, 0.1418, 0.1888], ["Pr", "4e", 0.2989, 0.57, 0.1984], ["O", "4e", 0.0733, 0.6305, 0.7961], ["O", "4e", 0.4084, 0.2386, 0.9838]], "relaxed_in": "r²SCAN", "starting_structure": "a calculated one from the Materials Project"}, "values": {"host_band_gap_eV": 4.96, "stable_charges": null, "transition_levels": [{"charges": "+1/0", "above_valence_band_eV": null, "below_conduction_band_eV": null}, {"charges": "0/-1", "above_valence_band_eV": null, "below_conduction_band_eV": null}]}, "ground_state": {"method": "r²SCAN", "program": "our DFT code", "energy_above_hull_meV_per_atom": 0, "magnetic_order_without_4f_moments": "none"}, "notes_on_the_results": {"notes": ["As the Fermi level rises through the gap, the defect's charge seems to go from +1 to 0, then −1. (+1/0) isn't settled: at a charge of 0, the study in r²SCAN, with self-interaction taken out, traps its electron, and the hybrid binds it less than that study does, and by under 0.6 eV if at all, on a structure from that study. Whatever that state's energy, the charges +1 and −1 cross 4.56 eV above the valence-band top and 0.40 eV below the conduction-band bottom, so the donor level is at least that deep. (0/−1) isn't settled: at a charge of 0, the study in r²SCAN, with self-interaction taken out, traps its electron, and the hybrid binds it less than that study does, and by under 0.6 eV if at all, on a structure from that study. The charge of −1 may not be stable at all, since the state at a charge of 0 may lie lower.", "Counting from the valence-band top, the study from r²SCAN's energies, in the same gap, has (+1/0) at 4.14 eV. That study's energy at a charge of 0 isn't plain r²SCAN's, whose self-interaction tends to spread a carrier. The trapped electron's energy is taken from its orbital, as calculated in the same structure without that carrier.", "At a charge of +1, it has 7 O at 2.14 to 2.49 Å and 1 Li at 2.67 Å, where Pr had 7 O at 2.40 to 2.54 Å and 1 Li at 2.74 Å. At a charge of −1, it has 5 O at 2.11 to 2.63 Å and 1 Li at 2.88 Å, where Pr had 7 O at 2.40 to 2.54 Å and 1 Li at 2.74 Å (of which 2 O are now 2.70 to 3.17 Å away), and lies 0.5 Å off the site.", "With self-interaction taken out, the study in r²SCAN traps an electron 0.82 eV from the conduction-band bottom, at a charge of 0. Methods can differ by half an eV or more on such a carrier, even on one structure.", "These further numbers aren't settled. A state at a charge of 0 isn't counted, since a carrier is bound less than in r²SCAN with its self-interaction taken out. If it is counted, then by HSE06's own states, at +1, 0 and −1, (+1/0) lies 0.50 eV below the conduction-band bottom, and (0/−1) lies 0.30 eV below the conduction-band bottom.", "No starting structure put a second electron into the first one's distortion, so a state with two may lie lower than any here, which would deepen its level or add one.", "HSE06 often makes so wide a gap too narrow, by a few tenths of an eV or, in the widest, by over 2 eV, so levels may lie further from one edge or both than is given, and one just inside the true gap may be missed.", "The remaining notes are on the crystal's structure and ground state.", "Learned potentials relaxed some other structures of this formula and put them higher, and DFT didn't calculate them, so one may still be lower."], "on_the_method": {"known_error": "Twenty donors' levels were 0.13 eV from measured ones on average, but the eight deeper than 0.1 eV were 0.3 off and the worst 1.2."}}, "run_times": {"this_property": ["Our DFT code, r²SCAN single point (16 atoms, 48 k-points): 10 s on 4 vCPUs (AMD EPYC).", "Our DFT code, HSE06 single point with band energies (16 atoms, 30 k-points, bands at 3 k-points): 73 s on 16 vCPUs (AMD EPYC).", "Our DFT code, r²SCAN single point with band energies (16 atoms, 90 k-points, bands at 4 k-points): 12 s on 4 vCPUs (AMD EPYC).", "Our DFT code, r²SCAN DFPT Γ-point phonons, permittivity and Born charges with their ground state (16 atoms, 48 k-points, 4×4×4 k-mesh for the field's response in a reduced basis, 128-point k-mesh for the sum of the electric susceptibility): 4.5 min on 16 vCPUs (AMD EPYC).", "pydefect, finite-size charge corrections, 20 runs: 2 to 5 s each on 4 vCPUs (AMD EPYC), summing to 49 s.", "Its runs, timed or not, include those on the perfect crystal, and the semilocal search for the defect's structures."]}}